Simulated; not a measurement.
{"formula": "ScPd2Au6", "space_group": "C2/m", "property": "optical response and colour of a metal", "method": {"name": "r²SCAN", "program": "dft", "known_error": "In our tests on 21 metals, its reflectance near 633 nm missed the measured one by 4 percentage points in the median, but by 19 to 28 in copper, TiN and AuAl₂, and in an earlier test by 38 in VN."}, "notes": ["The spectrum is that of independent particles, without local fields or spin–orbit coupling. The free electrons' damping isn't calculated, but taken as 0.1 eV. The transitions between bands are smeared by 0.1 eV, and their lifetimes, which would smooth peaks and dips, are left out.", "A reflectance is a flat surface's at normal incidence, and the colour is that of its mirror reflection in daylight. They and ε are means over polarisations. The film is free-standing and has that mean ε, and the sunlight is AM1.5G. The sphere is far smaller than the wavelength, and a value for a range is a mean over photon energy.", "r²SCAN puts the filled d bands of Au too high, so any transitions from them begin too low, in a true metal by some tenths of an eV.", "The lowest plasmon is taken as the first energy at which ε₁ rises through zero with an ε₂ under 2, or under 5 if that zero is sharp."], "values": {"unscreened_plasma_energy_of_free_electrons_eV": 5.26, "least_unscreened_plasma_energy_over_polarisations_eV": 4.59, "polarisation_of_plasmon_and_onset": "in the direction in which the crystal conducts best", "lowest_plasmon_eV": null, "interband_onset_eV": null, "reflectance_percent": {"450 nm": 54, "550 nm": 52, "633 nm": 56, "650 nm": 56}, "permittivity_at_633_nm": {"ε1": -3.0, "ε2": 19}, "interband_ε2": {"0.5 eV": 60, "0.75 eV": 43, "1 eV": 33, "1.25 eV": 27, "1.5 eV": 21, "2 eV": 18, "3 eV": 14, "5 eV": 5.8}, "plasmonic_quality_−ε1/ε2_at_633_nm": 0.16, "colour_CIELAB": {"L*": 78, "a*": 3, "b*": -1, "C*": 3}, "sunlight_absorbed_by_an_opaque_piece_percent": 38, "daylight_through_a_10_nm_film_percent": 25, "width_of_hyperbolic_range_eV": 0.0, "absorption_of_a_small_sphere_in_water_um2_per_um3": {"400 to 700 nm": 16, "700 to 1350 nm": 5.5}, "mean_interband_ε2_from_800_to_2500_nm": 35}, "structure": {"cell": {"a": 12.359, "b": 3.998, "c": 6.551, "beta": 108.54}, "sites": [["Sc", "2a", 0, 0, 0], ["Pd", "4i", 0.4479, 0, 0.6753], ["Au", "4i", 0.1084, 0, 0.6673], ["Au", "4i", 0.2218, 0, 0.3358], ["Au", "4i", 0.3359, 0, 0.9939]], "relaxed_in": "r²SCAN", "starting_structure": "a calculated one from the Alexandria database"}, "ground_state": {"method": "r²SCAN", "program": "dft", "energy_above_hull_meV_per_atom": 5, "magnetic_order": "none"}, "notes_on_the_results": {"notes": ["The free electrons' plasma energy is 5.26 eV (5.6 along b, 5.6 nearly perpendicular to the ab plane and 4.6 at 7° from a). The plasmon is given for light polarised in the direction in which the crystal conducts best. That polarisation's ε₁ first rises through zero at 2.41 eV, but with an ε₂ of 15 that is too damped to count as a plasmon. That polarisation has no plasmon up to 24 eV.", "For light polarised in the direction in which the crystal conducts best, the ε₂ of the transitions between bands is already over 1 at 0.3 eV, the lowest energy that is looked at, so no onset is given.", "At 633 nm, depending on the polarisation, the reflectance runs from 55 to 57%, a contrast of 2 points.", "The absorption of a small sphere of it in water has no strong, clear peak between 0.5 and 5 eV, but rises to 84 μm² per μm³ by 5 eV. The sphere's plasmon needs ε₁ near −3.5 and a small ε₂.", "From 1.66 eV to 1.96 eV, ε₁ is negative for one polarisation and positive for another, and that is the widest of several such stretches. But to count as hyperbolic it has to be larger in size than ε₂ in both, and no such range is 0.05 eV wide. Within that stretch it comes nearest at 1.76 eV, where ε is −7.7 + 17i at 30° from a and 2.4 + 20i at 12° from c."]}, "run_times": {"this_property": ["r²SCAN single point with independent-particle optics (9 atoms, 432 k-points, 143 bands, k·p interpolation between the k-points): 3.0 min on 4 vCPUs (AMD EPYC)."]}}